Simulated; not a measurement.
{"formula": "Mn2Ni9Ga", "space_group": "P4/mmm", "property": "magnetic ground state among collinear orders", "method": {"name": "r²SCAN", "program": "dft", "known_error": "On metals of V to Ni other than oxides and halides in our tests, it told rightly whether a magnet has a net moment or is an antiferromagnet in 82 of 96, made strong magnets' net moments 14% too large on average, and gave moments to 13 of 22 that have no magnetic order. Its competing phases and elements may have used any of our builds. Put on one zero, their energies agreed within 0.13 meV per atom in nine of ten, but about one magnetic run in fifty ended in another state."}, "notes": ["The moments are spins alone, and a site's is that within a sphere whose radius is about 0.4 of its atom's shortest bond.", "A label such as Ni1 counts that element's sites, in the structure's order.", "Moments that are too large can reverse the polarisation's sign, as they do in iron.", "In our tests r²SCAN made most magnetic metals' net moments too large, a few by over half. A weak moment can be several times too large, and even a large one may not be real."], "caution": "Some of these results are doubtful; see the notes after them.", "structure": {"cell": {"a": 3.553, "c": 10.573}, "sites": [["Mn", "2g", 0, 0, 0.3326], ["Ni", "1c", 0.5, 0.5, 0], ["Ni", "2e", 0, 0.5, 0.5], ["Ni", "2h", 0.5, 0.5, 0.332], ["Ni", "4i", 0, 0.5, 0.1656], ["Ga", "1a", 0, 0, 0]], "relaxed_in": "r²SCAN", "starting_structure": "a calculated one from the Alexandria database"}, "values": {"magnetic_order": "ferromagnetic", "kind_of_order_is_decided_in_this_method": true, "net_moment_μB_per_formula_unit": 11.97, "magnetisation_T": 1.04, "site_moments_μB": {"Mn": 3.53, "Ni1": 0.41, "Ni2": 0.76, "Ni3": 0.73, "Ni4": 0.53, "Ga": -0.04}, "spin_polarisation_at_fermi_level_percent": -24, "list_of_orders": [{"order": "parallel spins", "energy_meV_per_magnetic_atom": 0}, {"order": "spins opposed in none of the Mn–Mn pairs at 3.55 Å, none at 5.02 Å and all at 7.03 Å", "energy_meV_per_magnetic_atom": 8.5}, {"order": "spins opposed in 1/5 of the Mn–Mn pairs at 3.55 Å, half at 5.02 Å and none at 7.03 Å", "energy_meV_per_magnetic_atom": 43}, {"order": "spins opposed in 1/5 of the Mn–Mn pairs at 3.55 Å, 3/8 at 5.02 Å and none at 7.03 Å", "energy_meV_per_magnetic_atom": 45}, {"order": "spins opposed in all of the Mn–Mn pairs at 3.55 Å, none at 5.02 Å and none at 7.03 Å", "energy_meV_per_magnetic_atom": 90}]}, "ground_state": {"method": "r²SCAN", "program": "dft", "energy_above_hull_meV_per_atom": 3}, "notes_on_the_results": {"notes": ["By their coarse meshes of k-points, the list's energies can be several meV off.", "The polarisation is averaged over about 0.1 eV, and is negative since it favours the minority spin.", "This is the lowest state found from 14 collinear starts. The list's distances and energies, per magnetic atom, are from rougher runs with fewer k-points, on the structure relaxed from parallel spins. With the two compared states relaxed and with the full k-points, the best other state lies 6.5 meV per magnetic atom higher. The list leaves out further states, from +62 up. The atoms that count as magnetic here are all of the Mn and 8/9 of the Ni."]}}